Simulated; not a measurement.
{"formula": "BaB2Se4", "space_group": "Cc", "property": "point defect", "of": {"defect": "Be on B's site", "site": ["B", "4a", 0.0821, 0.4798, 0.9101]}, "method": {"name": "HSE06 supercell at one k-point, with the atoms held where r²SCAN+rVV10 left them after a search in PBEsol, and corrected for its size", "program": "VASP 6.6.1, with our DFT code for the band gap and the permittivities, and pydefect 0.10.1 for the correction", "known_error": "Only two deep acceptors' levels were checked, which were 0.06 and 0.13 eV deeper than measured; it binds localised holes less deeply than our study in r²SCAN, by up to 2 eV in the widest gaps."}, "notes": ["Only the nearest neighbours are listed, so longer bonds may be left out.", "The remaining notes are on the crystal's structure and ground state.", "The gap in r²SCAN+rVV10 is typically 20 to 30% too narrow, by our tests."], "caution": "Some of these results are doubtful; see the notes after them.", "values": {"host_band_gap_eV": 2.92, "stable_charges": [0, -1], "further_charges_may_be_stable": true, "transition_levels": [{"charges": "0/-1", "above_valence_band_eV": 0.39, "below_conduction_band_eV": 2.53}]}, "structure": {"cell": {"a": 6.927, "b": 16.517, "c": 6.38, "beta": 112.34}, "sites": [["Ba", "4a", 0, 0.1556, 0], ["B", "4a", 0.0821, 0.4798, 0.9101], ["B", "4a", 0.3109, 0.1352, 0.588], ["Se", "4a", 0.105, 0.2191, 0.5301], ["Se", "4a", 0.2712, 0.4854, 0.7311], ["Se", "4a", 0.3088, 0.0475, 0.7906], ["Se", "4a", 0.4904, 0.1399, 0.4133]], "relaxed_in": "r²SCAN+rVV10", "starting_structure": "a guess, made by putting other elements into another crystal's structure, and relaxing or resizing it with learned potentials"}, "ground_state": {"method": "r²SCAN+rVV10", "program": "our DFT code", "energy_above_hull_meV_per_atom": 0, "magnetic_order": "none"}, "notes_on_the_results": {"notes": ["Charges from +1 to −1 were calculated, in a supercell of 56 atoms whose images lie 11.7 Å apart. There, at one mean-value k-point, away from Γ, VASP relaxed nine defect structures with PBEsol, and then, with r²SCAN+rVV10, the best at each charge that the defect held. A relaxation stops, often at its first step in the second functional, once it is predicted to gain under 4 meV more in the first or 8 meV in the second, and that gain is counted. One that runs out of steps may have up to 50 meV left. The size correction (after Kumagai and Oba) uses a static permittivity of 9.0 to 10.7 by axis. Of two sites it is on the one that is lowest at a charge of −1, by 0.48 eV in PBEsol. Its other charges were started only there, and on another site its levels may differ.", "VASP then ran HSE06 on two of the defect's structures and on the perfect cell, with the atoms held. Those are the states that were stable in r²SCAN or might become so, and the hybrid hasn't tested any other charge. The valence-band top is the perfect cell's highest level, moved by r²SCAN's step from its k-point to the true top, and the gap of 2.9 eV is HSE06's by our DFT code.", "As the Fermi level rises through the gap, the defect's charge goes from 0 to −1. (0/−1) lies 0.39 eV above the valence-band top and 2.53 eV below the conduction-band bottom. No positive state was found to be stable in the gap (but no starting structure put a second hole into the first one's distortion).", "Counting from the valence-band top, the study from r²SCAN+rVV10's energies, in the same gap, has (0/−1) at 0.67 eV. That study's energy at a charge of 0 isn't plain r²SCAN's, whose self-interaction tends to spread a carrier. The trapped hole's energy is taken from its orbital, as calculated in the same structure without that carrier.", "At a charge of −1, it has 4 Se at 2.17 to 2.23 Å, where B had 4 Se at 2.04 to 2.08 Å. At a charge of 0, with one unpaired electron and 74% of the atoms' spin on two Se, it has 4 Se at 2.13 to 2.28 Å, where B had 4 Se at 2.04 to 2.08 Å.", "With self-interaction taken out, the study in r²SCAN traps a hole 0.67 eV from the valence-band top, at a charge of 0. Methods can differ by half an eV or more on such a carrier, even on one structure.", "HSE06 often makes so wide a gap too narrow, by a few tenths of an eV or, in the widest, by over 2 eV, so levels may lie further from one edge or both than is given, and one just inside the true gap may be missed."]}, "run_times": {"this_property": ["Our DFT code, r²SCAN single point, 2 runs (14 atoms): 16 s (32 k-points) and 33 s (120 k-points) on 4 vCPUs (AMD EPYC).", "Our DFT code, r²SCAN single point with band energies (14 atoms, 32 k-points, bands at 80 k-points): 21 s on 16 vCPUs (AMD EPYC).", "Our DFT code, r²SCAN single point with band energies, 2 runs (14 atoms, 32 k-points): 22 s (bands at 15 k-points) and 26 s (bands at 25 k-points) on 4 vCPUs (AMD EPYC).", "Our DFT code, HSE06 single point with band energies (14 atoms, 32 k-points, bands at 3 k-points): 2.9 min on 16 vCPUs (AMD EPYC).", "Our DFT code, r²SCAN single point with band energies (14 atoms, 60 k-points, bands at 4 k-points): 22 s on 4 vCPUs (AMD EPYC).", "Our DFT code, r²SCAN DFPT Γ-point phonons, permittivity and Born charges with their ground state (14 atoms, 48 k-points, further k-points of its own for the field's response): 75 s on 16 vCPUs (AMD EPYC).", "pydefect, finite-size charge corrections, 16 runs: 2 to 3 s each on 4 vCPUs, summing to 34 s.", "Its runs, timed or not, include those on the perfect crystal, and the semilocal search for the defect's structures."]}}